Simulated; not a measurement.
{"material": "rutile TiO₂ with 1 Zr for Ti in 8 formula units, as a (110) film at −2% biaxial strain", "wanted": "its permittivity, soft modes and gap, as a capacitor's dielectric", "series": ["rutile TiO₂ with 1 Zr for Ti in 8 formula units, as a (hkl) film at −2% biaxial strain: the film's plane changes", "rutile TiO₂ with 1 Zr for Ti in 8 formula units, as a (110) film under biaxial strain: the strain changes", "rutile TiO₂ with 1 M for Ti in 8 formula units, as a (110) film at −2% biaxial strain: M changes"], "method": "Plane-wave PAW DFT in VASP 6.6.1 (a patched build, r10 and r13), at 0 K and without spin, in a neutral periodic cell, Ti₇ZrO₁₆. It has a cutoff of 600 eV, mostly the GW potentials, a correction for Pulay stress, and 16 k-points, moved a quarter of a step off Γ. The learned potential PET-MAD searched for distortions from 33 shaken starts, and PBEsol relaxed its lowest 2 minima and went on from the lowest. Each functional relaxed the atoms and the lattice itself, and went on downhill wherever a vibration at Γ was unstable, alone or with a strain, whose stiffness was taken from the learned potential. So only distortions with this cell's period were tried. The film is a bulk cell with no surfaces, which can stretch and shear out of its plane. Its strain is counted from the stress-free cell's lattice in the same functional, with the shear that its dopants' order gives it, and is positive in tension. Force constants are by central differences: along all 69 directions in PBEsol, and along the soft and polar ones (12 in r²SCAN+rVV10 and 15 in the LDA) in the others, with PBEsol's between the rest. Optical permittivities and Born charges are by perturbation theory, which VASP doesn't have for meta-GGAs. So each permittivity that is labelled r²SCAN+rVV10 has that functional's structure and forces, but PBEsol's optical part and Born charges on that structure. For fields of 1 MV/cm, the atoms are relaxed at fixed strain under the field's forces on their zero-field Born charges, with the symmetry that the field leaves. Gaps are on a finer mesh through Γ. A hybrid's is for the r²SCAN+rVV10 structure, as PBEsol's gap there plus the hybrid's change from it on a coarse mesh. The dielectric-dependent hybrid is PBE0 with its share of exact exchange set to 1 over PBEsol's mean optical permittivity there.", "definitions": "Permittivities are relative and at fixed strain, for one domain with classical ions at 0 K, and have no part from moving walls, hopping defects or carriers. a, b and c are the conventional axes of the ideal rutile structure, as this cell deforms them. Where it shears them, values along a, b and c are along the three perpendicular directions that lie nearest to them. A mean is a third of the trace. A numerical range is for every force constant being 0.1 eV/Å² stiffer or softer, and a permittivity is given as over a value where a direction that carries a dipole is too flat to resolve. The permittivity between two fields is the change in electric displacement over the change in field, each applied to the relaxed cell. An axis's soft mode is the lowest transverse vibration that gives at least a tenth of the ions' permittivity along it, or else the one that gives most. Where several give about a tenth, a slight change in the forces can change which that is. Even with no strain, a film's plane can split equal vibrations, and so their share. A negative frequency is an imaginary one. A polar distortion is one that allows a polarisation which the ions on their ideal sites wouldn't, and may be only a dopant's off-centring. Shifts are from the nearest ideal sites, less the anions' mean shift. Their polarisation has no part from the electrons, and includes that of the atoms that move around a dopant or vacancy, which isn't ferroelectricity. Space groups hold within 0.012 Å, and coordinations are Hoppe's effective ones. A cell's framework is the bonds of the cations on Ti's sites, up to 1.3 times each one's mean length. The cell counts as its phase while it keeps most of the ideal framework's bonds, gains few others, and keeps roughly its shape, so it may be tilted, distorted, or rebuilt around a dopant.", "known_errors": ["Against measurements, where the first method is judged by marks that were set beforehand. In these checks alone, a cell with any polar distortion counts as having a 1/ε of 0, since none of the measured crystals is ferroelectric.", "1/ε of rutile, anatase, SnO₂ and GeO₂ at room temperature, in r²SCAN+rVV10, PBEsol and the LDA: 7 values are off by a mean 27%, 31% and 21%, or with signs −23%, −31% and −19% (mark 20%). That misses.", "1/ε of rutile, titanates and BaZrO₃ under 50 K, in r²SCAN+rVV10, PBEsol and the LDA: 6 values are off by a mean 32%, 49% and 31%, or with signs −27%, −49% and −2.7% (mark 20%). That misses.", "1/ε between undoped oxides or their axes, in r²SCAN+rVV10, PBEsol and the LDA: 20 changes are off by 23%, 24% and 26% of their mean size (mark 50%); the sign is right in 20, 20 and 20 of 20 (mark 80%). That passes. Scored again afterwards, with each polar cell's own permittivity: 20 changes are off by 24%, 26% and 26% of their mean size; the sign is right in 20, 19 and 20 of 20.", "1/ε with doping or alloying, in rutile, perovskites and MgO, where Al in rutile has only a sign, in r²SCAN+rVV10, PBEsol and the LDA: 7 changes are off by 132%, 122% and 136% of their mean size (mark 50%); the sign is right in 8, 5 and 7 of 10 (mark 80%). That misses. Scored again afterwards, with each polar cell's own permittivity: 7 changes are off by 62%, 72% and 63% of their mean size; the sign is right in 8, 6 and 7 of 10.", "Anatase's soft mode under strain, with no measurement on strained rutile, in r²SCAN+rVV10, PBEsol and the LDA: 3 changes are off by 113%, 121% and 62% of their mean size (mark 50%); the sign is right in 3, 3 and 3 of 3 (mark 100%). That misses.", "SrTiO₃'s permittivity between ±1 MV/cm at room temperature, from a fit that is probably extrapolated, and which of two directions in rutile a field lowers more, in r²SCAN+rVV10, PBEsol and the LDA: 1 value is off by 39%, 54% and 17%, or with signs 39%, 54% and 17% (mark 30%); the sign is right in 1, 1 and 1 of 1 (mark 100%). That misses.", "Undoped oxides' soft modes at room temperature, in r²SCAN+rVV10, PBEsol and the LDA: 11 values are off by a mean 17%, 27% and 15%, or with signs −14%, −27% and −9% (mark 15%). That misses.", "Lattice constants from rutile to RuO₂, IrO₂ and SnO₂, in r²SCAN+rVV10, PBEsol and the LDA: 6 changes are off by 10%, 17% and 16% of their mean size (mark 20%); the sign is right in 6, 6 and 6 of 6 (mark 100%). That passes.", "Undoped oxides' lattice constants at room temperature, in r²SCAN+rVV10, PBEsol and the LDA: 12 values are off by a mean 0.2%, 0.3% and 1.2%, or with signs −0.2%, −0.3% and −1.2% (mark 0.5%). That passes.", "Undoped oxides' optical permittivity, which for the first method is PBEsol's on its structure, in r²SCAN+rVV10, PBEsol and the LDA: 7 values are off by a mean 15%, 16% and 15%, or with signs 15%, 16% and 15% (mark 10%). That misses.", "Undoped oxides' gaps, mostly optical ones, in HSE06, the dielectric-dependent hybrid, r²SCAN+rVV10, PBEsol and the LDA: 18 values are off by a mean 8%, 6%, 29%, 42% and 40%, or with signs −2.6%, 3.0%, −29%, −42% and −40% (mark 10%); 11 changes are off by 38%, 20%, 38%, 48% and 43% of their mean size (mark 50%); the sign is right in 10, 11, 10, 9 and 10 of 11 (mark 80%). That passes.", "Undoped rutile TiO₂ is much too soft here. Its permittivity in r²SCAN+rVV10 is about 270 along a and 440 along c, against a measured 90 and 167 at room temperature, and 115 and 251 at 4 K (Samara and Peercy). So it probably turns polar too readily with strain or dopants. In PBEsol even the stress-free crystal distorts, by its vibration at (½, ½, ¼), which the real one doesn't.", "A ferroelectric cell's permittivity is that of one frozen domain. So a dopant or strain that makes it more polar can lower it here, and yet raise it at room temperature, by bringing the Curie point nearer. No such permittivity has a check against measurements.", "A finer k-mesh moved a soft mode's force constant by up to 0.1 eV/Å² in rutile, anatase and SrTiO₃, which is about 3% of a permittivity of 100, and 30% of one of 1,000. Equivalent axes can differ by as much. Four cases were repeated whole on finer meshes, which moved their gaps by under 1%.", "In the first 63 repeats in Quantum ESPRESSO, with other potentials, PBEsol's 1/ε differed by a median 3%. Soft crystals differed more: KTaO₃'s permittivity was about 330 here and 2,500 there, and BaO's 109 and 75.", "A doped cell is one arrangement, and not an average over them. So the arrangement, and the cell's shape, can decide the sign of a change, and of a trend with the share.", "The learned potential slightly favours polar forms. Of the first 135 cells that were searched again from another seed, two ended lower, by 1 and 4 meV per formula unit. "], "doubts": ["Some of these results are doubtful; see the notes after them."], "static_permittivity_normal_to_the_film": {"r²SCAN+rVV10": 146, "PBEsol": 136, "LDA": 113}, "static_permittivity_along_a_b_c": {"r²SCAN+rVV10": [115, 115, 102], "PBEsol": [121, 121, 121], "LDA": [92.3, 92.3, 90.2]}, "mean_static_permittivity": {"r²SCAN+rVV10": 111, "PBEsol": 121, "LDA": 91.6}, "principal_static_permittivities": {"r²SCAN+rVV10": [83.7, 102, 146], "PBEsol": [106, 121, 136], "LDA": [71.3, 90.2, 113]}, "optical_permittivity_along_a_b_c": {"PBEsol on the r²SCAN+rVV10 structure": [6.87, 6.87, 8.12], "PBEsol": [6.8, 6.8, 8.1], "LDA": [6.91, 6.91, 8.13]}, "normal to the film": {"static_permittivity's_numerical_range": {"r²SCAN+rVV10": [139, 154], "PBEsol": [130, 143], "LDA": [109, 118]}, "permittivity_between_fields_of_±1_MV_per_cm": {"r²SCAN+rVV10": 236, "PBEsol": 271, "LDA": 190}, "polarisation_gained_in_each_field_uC_per_cm2": {"r²SCAN+rVV10": [23.17, 18.53], "PBEsol": [26.24, 21.49], "LDA": [20.36, 13.11]}, "energy_stored_in_each_field_J_per_cm3": {"r²SCAN+rVV10": [11.25, 10.15], "PBEsol": [12.64, 12.27], "LDA": [14.4, 7.53]}}, "soft_mode_along_a_b_c_per_cm": {"r²SCAN+rVV10": [110, 110, 208], "PBEsol": [74, 74, 189], "LDA": [152, 152, 220]}, "its_share_of_the_ions'_permittivity": {"r²SCAN+rVV10": [0.15, 0.15, 0.9], "PBEsol": [0.11, 0.11, 0.92], "LDA": [0.55, 0.55, 0.75]}, "the_cell's_lowest_and_highest_optical_vibration_per_cm": {"PBEsol": [54, 833]}, "gap_eV": {"r²SCAN+rVV10": 2.34, "PBEsol": 1.98, "LDA": 1.95, "HSE06": 3.54, "dielectric-dependent hybrid": 3.23}, "dielectric-dependent_hybrid's_share_of_exact_exchange": 0.137, "space_group": {"r²SCAN+rVV10": "Imm2, barely polar", "PBEsol": "Imm2, barely polar", "LDA": "Imm2, with a polar distortion"}, "a_b_c_A": {"r²SCAN+rVV10": [4.606, 4.606, 2.932], "PBEsol": [4.618, 4.618, 2.921], "LDA": [4.568, 4.568, 2.901]}, "angles_deg": {"r²SCAN+rVV10": [90.0, 90.0, 88.9], "PBEsol": [90.0, 90.0, 88.9], "LDA": [90.0, 90.0, 88.7]}, "volume_per_formula_unit_A3": {"r²SCAN+rVV10": 31.09, "PBEsol": 31.14, "LDA": 30.26}, "mean_polar_shift_of_Ti_along_a_b_c_A": {"r²SCAN+rVV10": [-0.018, -0.018, 0.0], "PBEsol": [-0.021, -0.021, 0.0], "LDA": [-0.016, -0.016, 0.0]}, "polarisation_of_the_ions'_shifts_by_formal_charges_uC_per_cm2": {"r²SCAN+rVV10": 0.7, "PBEsol": 0.9, "LDA": 1.1}, "as_a_film": {"normal_along_a_b_c": [0.71, 0.71, 0.0], "mean_stress_in_the_plane_GPa": {"r²SCAN+rVV10": -11.0, "PBEsol": -9.7, "LDA": -11.7}, "energy_over_the_stress-free_cell_meV_per_formula_unit": {"r²SCAN+rVV10": 40.1, "PBEsol": 35.8, "LDA": 42.6}}, "what_explains_them_in_r²SCAN+rVV10": {"by_element": {"Ti": {"mean_bond_A": 1.939, "shortest_bond_A": 1.878, "coordination": 5.9, "largest_shift_A": 0.11, "mean_PBEsol_born_charge_along_a_b_c_e": [6.08, 6.08, 7.4]}, "Zr": {"mean_bond_A": 2.049, "shortest_bond_A": 2.022, "coordination": 5.9, "largest_shift_A": 0.15, "mean_PBEsol_born_charge_along_a_b_c_e": [5.9, 5.9, 7.07]}, "O": {"largest_shift_A": 0.18, "mean_PBEsol_born_charge_along_a_b_c_e": [-3.03, -3.03, -3.68]}}, "framework's_bonds": {"ideal": 48, "lost": 0, "new": 0}, "valence_edge": {"over_the_mean_potential_at_the_oxygen_cores_eV": 122.72, "elements'_shares": {"O": 0.97}}, "conduction_edge": {"over_the_mean_potential_at_the_oxygen_cores_eV": 125.06, "elements'_shares": {"Ti": 0.92, "O": 0.07}}}, "changes": {"from": "rutile TiO₂ with 1 Zr for Ti in 8 formula units, as a (110) film at 0% biaxial strain", "1000 over the static permittivity normal to the film": {"r²SCAN+rVV10": 0.9, "PBEsol": 2.9, "LDA": 1.4, "methods_agree_on_the_sign": "yes"}, "1000 over the mean static permittivity": {"r²SCAN+rVV10": 3.7, "PBEsol": 4.1, "LDA": 5.3, "methods_agree_on_the_sign": "yes"}, "the permittivity between fields of ±1 MV/cm normal to the film": {"r²SCAN+rVV10": 96.0, "PBEsol": 119.0, "LDA": 65.0, "methods_agree_on_the_sign": "yes"}, "the gap, in eV": {"r²SCAN+rVV10": 0.0, "PBEsol": -0.01, "LDA": 0.01, "HSE06": 0.01, "dielectric-dependent hybrid": 0.0, "methods_agree_on_the_sign": "too close to tell"}}, "r²SCAN+rVV10_structure": {"cell_A": [[4.651, 4.651, 0.0], [4.559, -4.559, 0.0], [-4.605, -0.046, -5.865]], "fractional_positions": {"Ti": "0.3783 0.8795 0.7590; 0.8693 0.3705 0.7410; 0.2367 0.2516 0.5032; 0.6081 0.1250 0.2500; 0.9835 0.9984 0.9968; 0.7628 0.7512 0.5025; 0.5103 0.4988 0.9975", "Zr": "0.1484 0.6250 0.2500", "O": "0.3753 0.1777 0.7482; 0.3753 0.5705 0.7482; 0.0583 0.7564 0.5129; 0.4697 0.7636 0.5272; 0.1238 0.3122 0.2500; 0.1238 0.9378 0.2500; 0.1924 0.4864 0.9728; 0.8771 0.0723 0.7518; 0.8771 0.6795 0.7518; 0.5509 0.2488 0.4976; 0.9410 0.2471 0.4942; 0.6211 0.4307 0.2500; 0.3034 0.0012 0.0024; 0.6968 0.0029 0.0058; 0.6211 0.8193 0.2500; 0.7954 0.4936 0.9871"}}, "notes_on_the_results": {"doubts": ["The dopants have one of several orientations to the film, the same at every strain. In the stress-free cell, PBEsol's permittivity is 223 normal to this plane, and 166 to 223 over the planes that are equivalent without dopants or distortions.", "In r²SCAN+rVV10, PBEsol and the LDA a field of 1 MV/cm polarises it over 50% more than its static permittivity would, so it's probably driven into or near another form, and may not come back.", "In the LDA the cell is polar, so its permittivity may be a frozen ferroelectric's, and far from that at room temperature."]}, "run_times": ["a search with the learned potential PET-MAD, 2 runs (24 atoms): 91 to 144 s each on 16 vCPUs (AMD EPYC, Intel Xeon).", "PBEsol relaxation in VASP, 5 runs (24 atoms): 217 to 471 s each on 16 vCPUs (AMD EPYC).", "PBEsol forces on displaced atoms in VASP, 12 runs (24 atoms): 643 to 2,038 s each on 16 vCPUs (AMD EPYC, Intel Xeon).", "r²SCAN+rVV10 relaxation in VASP, 2 runs (24 atoms): 1,041 to 1,096 s each on 16 vCPUs (AMD EPYC).", "PBEsol permittivity and Born charges by perturbation theory in VASP, 3 runs (24 atoms): 868 to 1,138 s each on 16 vCPUs (AMD EPYC).", "r²SCAN+rVV10 forces on displaced atoms in VASP, 8 runs (24 atoms): 425 to 947 s each on 16 vCPUs (AMD EPYC, Intel Xeon).", "r²SCAN+rVV10 relaxation under constant forces in VASP, 6 runs (24 atoms): 1,088 to 1,780 s each on 16 vCPUs (AMD EPYC).", "r²SCAN+rVV10 levels on a fine mesh in VASP (24 atoms): 426 s on 16 vCPUs (AMD EPYC).", "PBEsol relaxation under constant forces in VASP, 2 runs (24 atoms): 642 to 649 s each on 16 vCPUs (AMD EPYC, Intel Xeon).", "PBEsol levels on a fine mesh in VASP, 3 runs (24 atoms): 272 to 282 s each on 16 vCPUs (AMD EPYC).", "LDA relaxation in VASP, 2 runs (24 atoms): 389 to 444 s each on 16 vCPUs (AMD EPYC).", "LDA forces on displaced atoms in VASP, 4 runs (24 atoms): 253 to 842 s each on 16 vCPUs (AMD EPYC).", "LDA permittivity and Born charges by perturbation theory in VASP (24 atoms): 719 s on 16 vCPUs (AMD EPYC).", "LDA relaxation under constant forces in VASP, 2 runs (24 atoms): 574 to 1,046 s each on 16 vCPUs (AMD EPYC).", "LDA levels on a fine mesh in VASP (24 atoms): 190 s on 16 vCPUs (AMD EPYC).", "HSE06 single point in VASP, 2 runs (24 atoms): 501 to 707 s each on 32 vCPUs (AMD EPYC, Intel Xeon).", "dielectric-dependent hybrid single point in VASP (24 atoms): 603 s on 32 vCPUs (AMD EPYC)."]}